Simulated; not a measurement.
{"series": "Core levels of the products of the adsorption of Htfac on the metals, nitrides and oxides that meet in selective deposition", "what_changes": "the surface", "about": "These values are gathered from the members' own records, and the series may have further members that aren't given here. A pair of members is compared in the methods that have both. The methods disagree on it if two put it in opposite orders, each by more than any stated margin, and it's otherwise too close to tell if one is within that margin. Signs are counted likewise. A percentage is null where the mean size is within the margin. Agreement between methods doesn't show that they're right.", "quantities": [{"quantity": "O 1s binding energy from the clean face's vacuum level, in eV", "methods_and_checks": ["Plane-wave PAW DFT in VASP 6.6.1, as the difference of total energies with and without a core hole, corrected on a surface for the hole's periodic images. Each functional takes the same structure, which r²SCAN+rVV10 in our DFT code relaxed, mostly from a learned potential's proposal. Each element's binding energies are tied to one measured line, so the functionals' agreement on their size shows little, and it's their changes between members that test them. The runs have a frozen core, and on our test molecules r²SCAN's 2p shifts of Al, Si, P and S were on average 6 to 7% larger than all-electron PySCF's, by up to 0.6 eV, and some metals' were off by as large a share or more. A small shift whose initial- and final-state parts nearly cancel can be off by a larger one. A member with unlike atoms of an element gives the sort that its note names. Unless the quantity names an element, that atom can be of another element from one member to the next, as the one that binds comes first. Outside metals each face has its own zero, its vacuum level, so a change of binding energy between faces includes that of their potentials, and spectra wouldn't show it as it stands. Members can differ in their site and coverage, and their own records have the known errors."], "members": [{"member": "Si(100)-(2×1), with one H on each dimer atom", "note": "1s of O in C5H6F3O2, bonded to C, and to Si of the surface; its sort is unchecked against measurements", "r²SCAN": 536.85, "HSE06": 536.82, "PBEsol": 536.89}, {"member": "β-Si₃N₄(0001) with 6.0 NH₂ and 6.0 NH per nm²", "note": "1s of O in C5H4F3O2 (which has no bond to the surface), bonded to C; its sort is unchecked against measurements", "r²SCAN": 534.99, "HSE06": 534.9, "PBEsol": 535.08}, {"member": "α-cristobalite SiO₂(101) with 2.4 OSiMe₃ and 2.4 OH per nm²", "note": "1s of O in C5H5F3O2, bonded to C, and to Si of the surface; its sort is unchecked against measurements", "r²SCAN": 537.02, "HSE06": 537.01, "PBEsol": 537.06}], "agreement": {"margin": 0.1, "all methods": {"on_each_member's_sign": {"agree": 3, "disagree": 0}, "on_each_pair's_order": {"agree": 3, "disagree": 0}}, "HSE06 against r²SCAN": {"on_each_member's_sign": {"agree": 3, "disagree": 0}, "on_each_pair's_order": {"agree": 3, "disagree": 0}, "mean_difference": -0.0433, "mean_absolute_difference_as_percent_of_the_mean_size": 0.0, "mean_absolute_difference_in_changes_between_members_as_percent_of_their_mean_size": 3.9}, "PBEsol against r²SCAN": {"on_each_member's_sign": {"agree": 3, "disagree": 0}, "on_each_pair's_order": {"agree": 3, "disagree": 0}, "mean_difference": 0.0567, "mean_absolute_difference_as_percent_of_the_mean_size": 0.0, "mean_absolute_difference_in_changes_between_members_as_percent_of_their_mean_size": 2.5}}}, {"quantity": "shift from free Htfac's O bonded to C, in eV", "methods_and_checks": ["Plane-wave PAW DFT in VASP 6.6.1, as the difference of total energies with and without a core hole, corrected on a surface for the hole's periodic images. Each functional takes the same structure, which r²SCAN+rVV10 in our DFT code relaxed, mostly from a learned potential's proposal. Each element's binding energies are tied to one measured line, so the functionals' agreement on their size shows little, and it's their changes between members that test them. The runs have a frozen core, and on our test molecules r²SCAN's 2p shifts of Al, Si, P and S were on average 6 to 7% larger than all-electron PySCF's, by up to 0.6 eV, and some metals' were off by as large a share or more. A small shift whose initial- and final-state parts nearly cancel can be off by a larger one. A member with unlike atoms of an element gives the sort that its note names. Unless the quantity names an element, that atom can be of another element from one member to the next, as the one that binds comes first. Outside metals each face has its own zero, its vacuum level, so a change of binding energy between faces includes that of their potentials, and spectra wouldn't show it as it stands. Members can differ in their site and coverage, and their own records have the known errors."], "members": [{"member": "Si(100)-(2×1), with one H on each dimer atom", "note": "1s of O in C5H6F3O2, bonded to C, and to Si of the surface; counted from free Htfac's O bonded to C; its sort is unchecked against measurements", "PBEsol": -1.22}, {"member": "β-Si₃N₄(0001) with 6.0 NH₂ and 6.0 NH per nm²", "note": "1s of O in C5H4F3O2 (which has no bond to the surface), bonded to C; counted from free Htfac's O bonded to C; its sort is unchecked against measurements", "r²SCAN": -3.04, "HSE06": -3.1, "PBEsol": -3.03}, {"member": "α-cristobalite SiO₂(101) with 2.4 OSiMe₃ and 2.4 OH per nm²", "note": "1s of O in C5H5F3O2, bonded to C, and to Si of the surface; counted from free Htfac's O bonded to C; its sort is unchecked against measurements", "HSE06": -1.0, "PBEsol": -1.04}]}, {"quantity": "F 1s binding energy from the clean face's vacuum level, in eV", "methods_and_checks": ["Plane-wave PAW DFT in VASP 6.6.1, as the difference of total energies with and without a core hole, corrected on a surface for the hole's periodic images. Each functional takes the same structure, which r²SCAN+rVV10 in our DFT code relaxed, mostly from a learned potential's proposal. Each element's binding energies are tied to one measured line, so the functionals' agreement on their size shows little, and it's their changes between members that test them. The runs have a frozen core, and on our test molecules r²SCAN's 2p shifts of Al, Si, P and S were on average 6 to 7% larger than all-electron PySCF's, by up to 0.6 eV, and some metals' were off by as large a share or more. A small shift whose initial- and final-state parts nearly cancel can be off by a larger one. A member with unlike atoms of an element gives the sort that its note names. Unless the quantity names an element, that atom can be of another element from one member to the next, as the one that binds comes first. Outside metals each face has its own zero, its vacuum level, so a change of binding energy between faces includes that of their potentials, and spectra wouldn't show it as it stands. Members can differ in their site and coverage, and their own records have the known errors."], "members": [{"member": "Si(100)-(2×1), with one H on each dimer atom", "note": "1s of F in C5H6F3O2, bonded to C; its sort is unchecked against measurements", "r²SCAN": 692.27, "HSE06": 692.27, "PBEsol": 692.18}, {"member": "β-Si₃N₄(0001) with 6.0 NH₂ and 6.0 NH per nm²", "note": "1s of F in C5H4F3O2 (which has no bond to the surface), bonded to C; its sort is unchecked against measurements", "r²SCAN": 691.83, "HSE06": 691.84, "PBEsol": 691.79}, {"member": "α-cristobalite SiO₂(101) with 2.4 OSiMe₃ and 2.4 OH per nm²", "note": "1s of F in C5H5F3O2, bonded to C; its sort is unchecked against measurements", "r²SCAN": 692.63, "HSE06": 692.63, "PBEsol": 692.58}], "agreement": {"margin": 0.1, "all methods": {"on_each_member's_sign": {"agree": 3, "disagree": 0}, "on_each_pair's_order": {"agree": 3, "disagree": 0}}, "HSE06 against r²SCAN": {"on_each_member's_sign": {"agree": 3, "disagree": 0}, "on_each_pair's_order": {"agree": 3, "disagree": 0}, "mean_difference": 0.00333, "mean_absolute_difference_as_percent_of_the_mean_size": 0.0, "mean_absolute_difference_in_changes_between_members_as_percent_of_their_mean_size": 1.2}, "PBEsol against r²SCAN": {"on_each_member's_sign": {"agree": 3, "disagree": 0}, "on_each_pair's_order": {"agree": 3, "disagree": 0}, "mean_difference": -0.06, "mean_absolute_difference_as_percent_of_the_mean_size": 0.0, "mean_absolute_difference_in_changes_between_members_as_percent_of_their_mean_size": 6.2}}}, {"quantity": "shift from free Htfac's F bonded to C, in eV", "methods_and_checks": ["Plane-wave PAW DFT in VASP 6.6.1, as the difference of total energies with and without a core hole, corrected on a surface for the hole's periodic images. Each functional takes the same structure, which r²SCAN+rVV10 in our DFT code relaxed, mostly from a learned potential's proposal. Each element's binding energies are tied to one measured line, so the functionals' agreement on their size shows little, and it's their changes between members that test them. The runs have a frozen core, and on our test molecules r²SCAN's 2p shifts of Al, Si, P and S were on average 6 to 7% larger than all-electron PySCF's, by up to 0.6 eV, and some metals' were off by as large a share or more. A small shift whose initial- and final-state parts nearly cancel can be off by a larger one. A member with unlike atoms of an element gives the sort that its note names. Unless the quantity names an element, that atom can be of another element from one member to the next, as the one that binds comes first. Outside metals each face has its own zero, its vacuum level, so a change of binding energy between faces includes that of their potentials, and spectra wouldn't show it as it stands. Members can differ in their site and coverage, and their own records have the known errors."], "members": [{"member": "Si(100)-(2×1), with one H on each dimer atom", "note": "1s of F in C5H6F3O2, bonded to C; counted from free Htfac's F bonded to C; its sort is unchecked against measurements", "r²SCAN": -1.7, "HSE06": -1.75, "PBEsol": -1.76}, {"member": "β-Si₃N₄(0001) with 6.0 NH₂ and 6.0 NH per nm²", "note": "1s of F in C5H4F3O2 (which has no bond to the surface), bonded to C; counted from free Htfac's F bonded to C; its sort is unchecked against measurements", "r²SCAN": -2.14, "HSE06": -2.17, "PBEsol": -2.16}, {"member": "α-cristobalite SiO₂(101) with 2.4 OSiMe₃ and 2.4 OH per nm²", "note": "1s of F in C5H5F3O2, bonded to C; counted from free Htfac's F bonded to C; its sort is unchecked against measurements", "r²SCAN": -1.33, "HSE06": -1.38, "PBEsol": -1.37}], "agreement": {"margin": 0.1, "all methods": {"on_each_member's_sign": {"agree": 3, "disagree": 0}, "on_each_pair's_order": {"agree": 3, "disagree": 0}}, "HSE06 against r²SCAN": {"on_each_member's_sign": {"agree": 3, "disagree": 0}, "on_each_pair's_order": {"agree": 3, "disagree": 0}, "mean_difference": -0.0433, "mean_absolute_difference_as_percent_of_the_mean_size": 2.5, "mean_absolute_difference_in_changes_between_members_as_percent_of_their_mean_size": 2.5}, "PBEsol against r²SCAN": {"on_each_member's_sign": {"agree": 3, "disagree": 0}, "on_each_pair's_order": {"agree": 3, "disagree": 0}, "mean_difference": -0.04, "mean_absolute_difference_as_percent_of_the_mean_size": 2.3, "mean_absolute_difference_in_changes_between_members_as_percent_of_their_mean_size": 4.9}}}, {"quantity": "C 1s binding energy from the clean face's vacuum level, in eV", "methods_and_checks": ["Plane-wave PAW DFT in VASP 6.6.1, as the difference of total energies with and without a core hole, corrected on a surface for the hole's periodic images. Each functional takes the same structure, which r²SCAN+rVV10 in our DFT code relaxed, mostly from a learned potential's proposal. Each element's binding energies are tied to one measured line, so the functionals' agreement on their size shows little, and it's their changes between members that test them. The runs have a frozen core, and on our test molecules r²SCAN's 2p shifts of Al, Si, P and S were on average 6 to 7% larger than all-electron PySCF's, by up to 0.6 eV, and some metals' were off by as large a share or more. A small shift whose initial- and final-state parts nearly cancel can be off by a larger one. A member with unlike atoms of an element gives the sort that its note names. Unless the quantity names an element, that atom can be of another element from one member to the next, as the one that binds comes first. Outside metals each face has its own zero, its vacuum level, so a change of binding energy between faces includes that of their potentials, and spectra wouldn't show it as it stands. Members can differ in their site and coverage, and their own records have the known errors."], "members": [{"member": "Si(100)-(2×1), with one H on each dimer atom", "note": "1s of C in C5H6F3O2, bonded to H, O and 2 C; its sort is unchecked against measurements", "r²SCAN": 291.73, "HSE06": 291.84, "PBEsol": 291.65}, {"member": "β-Si₃N₄(0001) with 6.0 NH₂ and 6.0 NH per nm²", "note": "1s of C in C5H4F3O2 (which has no bond to the surface), bonded to O and 2 C; its sort is unchecked against measurements", "r²SCAN": 290.82, "HSE06": 291.0, "PBEsol": 290.78}, {"member": "α-cristobalite SiO₂(101) with 2.4 OSiMe₃ and 2.4 OH per nm²", "note": "1s of C in C5H5F3O2, bonded to O and 2 C, and to C of the surface; its sort is unchecked against measurements", "r²SCAN": 292.06, "HSE06": 292.2, "PBEsol": 292.03}], "agreement": {"margin": 0.1, "all methods": {"on_each_member's_sign": {"agree": 3, "disagree": 0}, "on_each_pair's_order": {"agree": 3, "disagree": 0}}, "HSE06 against r²SCAN": {"on_each_member's_sign": {"agree": 3, "disagree": 0}, "on_each_pair's_order": {"agree": 3, "disagree": 0}, "mean_difference": 0.143, "mean_absolute_difference_as_percent_of_the_mean_size": 0.0, "mean_absolute_difference_in_changes_between_members_as_percent_of_their_mean_size": 5.6}, "PBEsol against r²SCAN": {"on_each_member's_sign": {"agree": 3, "disagree": 0}, "on_each_pair's_order": {"agree": 3, "disagree": 0}, "mean_difference": -0.05, "mean_absolute_difference_as_percent_of_the_mean_size": 0.0, "mean_absolute_difference_in_changes_between_members_as_percent_of_their_mean_size": 4.0}}}, {"quantity": "shift from free Htfac's C bonded to O and 2 C, in eV", "methods_and_checks": ["Plane-wave PAW DFT in VASP 6.6.1, as the difference of total energies with and without a core hole, corrected on a surface for the hole's periodic images. Each functional takes the same structure, which r²SCAN+rVV10 in our DFT code relaxed, mostly from a learned potential's proposal. Each element's binding energies are tied to one measured line, so the functionals' agreement on their size shows little, and it's their changes between members that test them. The runs have a frozen core, and on our test molecules r²SCAN's 2p shifts of Al, Si, P and S were on average 6 to 7% larger than all-electron PySCF's, by up to 0.6 eV, and some metals' were off by as large a share or more. A small shift whose initial- and final-state parts nearly cancel can be off by a larger one. A member with unlike atoms of an element gives the sort that its note names. Unless the quantity names an element, that atom can be of another element from one member to the next, as the one that binds comes first. Outside metals each face has its own zero, its vacuum level, so a change of binding energy between faces includes that of their potentials, and spectra wouldn't show it as it stands. Members can differ in their site and coverage, and their own records have the known errors."], "members": [{"member": "Si(100)-(2×1), with one H on each dimer atom", "note": "1s of C in C5H6F3O2, bonded to H, O and 2 C; counted from free Htfac's C bonded to O and 2 C (the one at 293.65 eV in r²SCAN, 1.24, 1.41 and 1.54 Å from its heavy neighbours); its sort is unchecked against measurements", "r²SCAN": -1.92, "HSE06": -2.05, "PBEsol": -1.93}, {"member": "β-Si₃N₄(0001) with 6.0 NH₂ and 6.0 NH per nm²", "note": "1s of C in C5H4F3O2 (which has no bond to the surface), bonded to O and 2 C; counted from free Htfac's C bonded to O and 2 C (the mean of 2 such atoms, at 293.65 eV in r²SCAN); its sort is unchecked against measurements", "r²SCAN": -2.83, "HSE06": -2.85, "PBEsol": -2.81}, {"member": "α-cristobalite SiO₂(101) with 2.4 OSiMe₃ and 2.4 OH per nm²", "note": "1s of C in C5H5F3O2, bonded to O and 2 C, and to C of the surface; counted from free Htfac's C bonded to O and 2 C (the one at 293.65 eV in r²SCAN, 1.24, 1.41 and 1.54 Å from its heavy neighbours); its sort is unchecked against measurements", "r²SCAN": -1.59, "HSE06": -1.69, "PBEsol": -1.54}], "agreement": {"margin": 0.1, "all methods": {"on_each_member's_sign": {"agree": 3, "disagree": 0}, "on_each_pair's_order": {"agree": 3, "disagree": 0}}, "HSE06 against r²SCAN": {"on_each_member's_sign": {"agree": 3, "disagree": 0}, "on_each_pair's_order": {"agree": 3, "disagree": 0}, "mean_difference": -0.0833, "mean_absolute_difference_as_percent_of_the_mean_size": 3.9, "mean_absolute_difference_in_changes_between_members_as_percent_of_their_mean_size": 8.9}, "PBEsol against r²SCAN": {"on_each_member's_sign": {"agree": 3, "disagree": 0}, "on_each_pair's_order": {"agree": 3, "disagree": 0}, "mean_difference": 0.02, "mean_absolute_difference_as_percent_of_the_mean_size": 1.3, "mean_absolute_difference_in_changes_between_members_as_percent_of_their_mean_size": 4.8}}}, {"quantity": "shift from free Htfac's O bonded to H and C, in eV", "methods_and_checks": ["Plane-wave PAW DFT in VASP 6.6.1, as the difference of total energies with and without a core hole, corrected on a surface for the hole's periodic images. Each functional takes the same structure, which r²SCAN+rVV10 in our DFT code relaxed, mostly from a learned potential's proposal. Each element's binding energies are tied to one measured line, so the functionals' agreement on their size shows little, and it's their changes between members that test them. The runs have a frozen core, and on our test molecules r²SCAN's 2p shifts of Al, Si, P and S were on average 6 to 7% larger than all-electron PySCF's, by up to 0.6 eV, and some metals' were off by as large a share or more. A small shift whose initial- and final-state parts nearly cancel can be off by a larger one. A member with unlike atoms of an element gives the sort that its note names. Unless the quantity names an element, that atom can be of another element from one member to the next, as the one that binds comes first. Outside metals each face has its own zero, its vacuum level, so a change of binding energy between faces includes that of their potentials, and spectra wouldn't show it as it stands. Members can differ in their site and coverage, and their own records have the known errors."], "members": [{"member": "Si(100)-(2×1), with one H on each dimer atom", "note": "1s of O in C5H6F3O2, bonded to H and C; counted from free Htfac's O bonded to H and C; its sort is unchecked against measurements", "r²SCAN": -1.95, "HSE06": -1.97, "PBEsol": -2.0}, {"member": "α-cristobalite SiO₂(101) with 2.4 OSiMe₃ and 2.4 OH per nm²", "note": "1s of O in C5H5F3O2, bonded to H and C; counted from free Htfac's O bonded to H and C; its sort is unchecked against measurements", "r²SCAN": -1.44, "HSE06": -1.46, "PBEsol": -1.49}], "agreement": {"margin": 0.1, "all methods": {"on_each_member's_sign": {"agree": 2, "disagree": 0}, "on_each_pair's_order": {"agree": 1, "disagree": 0}}, "HSE06 against r²SCAN": {"on_each_member's_sign": {"agree": 2, "disagree": 0}, "on_each_pair's_order": {"agree": 1, "disagree": 0}, "mean_difference": -0.02, "mean_absolute_difference_as_percent_of_the_mean_size": 1.2, "mean_absolute_difference_in_changes_between_members_as_percent_of_their_mean_size": 0.0}, "PBEsol against r²SCAN": {"on_each_member's_sign": {"agree": 2, "disagree": 0}, "on_each_pair's_order": {"agree": 1, "disagree": 0}, "mean_difference": -0.05, "mean_absolute_difference_as_percent_of_the_mean_size": 2.9, "mean_absolute_difference_in_changes_between_members_as_percent_of_their_mean_size": 0.0}}}, {"quantity": "shift from free Htfac's C bonded to 3 F and C, in eV", "methods_and_checks": ["Plane-wave PAW DFT in VASP 6.6.1, as the difference of total energies with and without a core hole, corrected on a surface for the hole's periodic images. Each functional takes the same structure, which r²SCAN+rVV10 in our DFT code relaxed, mostly from a learned potential's proposal. Each element's binding energies are tied to one measured line, so the functionals' agreement on their size shows little, and it's their changes between members that test them. The runs have a frozen core, and on our test molecules r²SCAN's 2p shifts of Al, Si, P and S were on average 6 to 7% larger than all-electron PySCF's, by up to 0.6 eV, and some metals' were off by as large a share or more. A small shift whose initial- and final-state parts nearly cancel can be off by a larger one. A member with unlike atoms of an element gives the sort that its note names. Unless the quantity names an element, that atom can be of another element from one member to the next, as the one that binds comes first. Outside metals each face has its own zero, its vacuum level, so a change of binding energy between faces includes that of their potentials, and spectra wouldn't show it as it stands. Members can differ in their site and coverage, and their own records have the known errors."], "members": [{"member": "Si(100)-(2×1), with one H on each dimer atom", "note": "1s of C in C5H6F3O2, bonded to 3 F and C; counted from free Htfac's C bonded to 3 F and C; its sort is unchecked against measurements", "r²SCAN": -1.57, "HSE06": -1.61, "PBEsol": -1.6}, {"member": "β-Si₃N₄(0001) with 6.0 NH₂ and 6.0 NH per nm²", "note": "1s of C in C5H4F3O2 (which has no bond to the surface), bonded to 3 F and C; counted from free Htfac's C bonded to 3 F and C; its own record has a doubt; its sort is unchecked against measurements. Its energy was slow to settle, probably as electrons drifted into a level that the hole pulls down, so every functional's value may include some or all of that transfer.", "r²SCAN": -2.19, "HSE06": -2.19, "PBEsol": -2.18}, {"member": "α-cristobalite SiO₂(101) with 2.4 OSiMe₃ and 2.4 OH per nm²", "note": "1s of C in C5H5F3O2, bonded to 3 F and C; counted from free Htfac's C bonded to 3 F and C; its sort is unchecked against measurements", "r²SCAN": -1.54, "HSE06": -1.57, "PBEsol": -1.54}], "agreement": {"margin": 0.1, "all methods": {"on_each_member's_sign": {"agree": 3, "disagree": 0}, "on_each_pair's_order": {"agree": 2, "disagree": 0, "too_close_to_tell": 1}}, "HSE06 against r²SCAN": {"on_each_member's_sign": {"agree": 3, "disagree": 0}, "on_each_pair's_order": {"agree": 2, "disagree": 0, "too_close_to_tell": 1}, "mean_difference": -0.0233, "mean_absolute_difference_as_percent_of_the_mean_size": 1.3, "mean_absolute_difference_in_changes_between_members_as_percent_of_their_mean_size": 6.2}, "PBEsol against r²SCAN": {"on_each_member's_sign": {"agree": 3, "disagree": 0}, "on_each_pair's_order": {"agree": 2, "disagree": 0, "too_close_to_tell": 1}, "mean_difference": -0.00667, "mean_absolute_difference_as_percent_of_the_mean_size": 0.8, "mean_absolute_difference_in_changes_between_members_as_percent_of_their_mean_size": 6.2}}}, {"quantity": "shift from free Htfac's C bonded to H and 2 C, in eV", "methods_and_checks": ["Plane-wave PAW DFT in VASP 6.6.1, as the difference of total energies with and without a core hole, corrected on a surface for the hole's periodic images. Each functional takes the same structure, which r²SCAN+rVV10 in our DFT code relaxed, mostly from a learned potential's proposal. Each element's binding energies are tied to one measured line, so the functionals' agreement on their size shows little, and it's their changes between members that test them. The runs have a frozen core, and on our test molecules r²SCAN's 2p shifts of Al, Si, P and S were on average 6 to 7% larger than all-electron PySCF's, by up to 0.6 eV, and some metals' were off by as large a share or more. A small shift whose initial- and final-state parts nearly cancel can be off by a larger one. A member with unlike atoms of an element gives the sort that its note names. Unless the quantity names an element, that atom can be of another element from one member to the next, as the one that binds comes first. Outside metals each face has its own zero, its vacuum level, so a change of binding energy between faces includes that of their potentials, and spectra wouldn't show it as it stands. Members can differ in their site and coverage, and their own records have the known errors."], "members": [{"member": "Si(100)-(2×1), with one H on each dimer atom", "note": "1s of C in C5H6F3O2, bonded to H and 2 C; counted from free Htfac's C bonded to H and 2 C; its sort is unchecked against measurements", "r²SCAN": -2.04, "HSE06": -2.02, "PBEsol": -2.05}, {"member": "β-Si₃N₄(0001) with 6.0 NH₂ and 6.0 NH per nm²", "note": "1s of C in C5H4F3O2 (which has no bond to the surface), bonded to H and 2 C; counted from free Htfac's C bonded to H and 2 C; its sort is unchecked against measurements", "r²SCAN": -2.85, "HSE06": -2.89, "PBEsol": -2.83}, {"member": "α-cristobalite SiO₂(101) with 2.4 OSiMe₃ and 2.4 OH per nm²", "note": "1s of C in C5H5F3O2, bonded to H and 2 C; counted from free Htfac's C bonded to H and 2 C; its sort is unchecked against measurements", "r²SCAN": -1.95, "HSE06": -1.91, "PBEsol": -1.95}], "agreement": {"margin": 0.1, "all methods": {"on_each_member's_sign": {"agree": 3, "disagree": 0}, "on_each_pair's_order": {"agree": 2, "disagree": 0, "too_close_to_tell": 1}}, "HSE06 against r²SCAN": {"on_each_member's_sign": {"agree": 3, "disagree": 0}, "on_each_pair's_order": {"agree": 2, "disagree": 0, "too_close_to_tell": 1}, "mean_difference": 0.00667, "mean_absolute_difference_as_percent_of_the_mean_size": 1.5, "mean_absolute_difference_in_changes_between_members_as_percent_of_their_mean_size": 8.9}, "PBEsol against r²SCAN": {"on_each_member's_sign": {"agree": 3, "disagree": 0}, "on_each_pair's_order": {"agree": 2, "disagree": 0, "too_close_to_tell": 1}, "mean_difference": 0.00333, "mean_absolute_difference_as_percent_of_the_mean_size": 0.4, "mean_absolute_difference_in_changes_between_members_as_percent_of_their_mean_size": 3.3}}}, {"quantity": "shift from free Htfac's C bonded to 3 H and C, in eV", "methods_and_checks": ["Plane-wave PAW DFT in VASP 6.6.1, as the difference of total energies with and without a core hole, corrected on a surface for the hole's periodic images. Each functional takes the same structure, which r²SCAN+rVV10 in our DFT code relaxed, mostly from a learned potential's proposal. Each element's binding energies are tied to one measured line, so the functionals' agreement on their size shows little, and it's their changes between members that test them. The runs have a frozen core, and on our test molecules r²SCAN's 2p shifts of Al, Si, P and S were on average 6 to 7% larger than all-electron PySCF's, by up to 0.6 eV, and some metals' were off by as large a share or more. A small shift whose initial- and final-state parts nearly cancel can be off by a larger one. A member with unlike atoms of an element gives the sort that its note names. Unless the quantity names an element, that atom can be of another element from one member to the next, as the one that binds comes first. Outside metals each face has its own zero, its vacuum level, so a change of binding energy between faces includes that of their potentials, and spectra wouldn't show it as it stands. Members can differ in their site and coverage, and their own records have the known errors."], "members": [{"member": "Si(100)-(2×1), with one H on each dimer atom", "note": "1s of C in C5H6F3O2, bonded to 3 H and C; counted from free Htfac's C bonded to 3 H and C; its sort is unchecked against measurements", "r²SCAN": -1.75, "HSE06": -1.77, "PBEsol": -1.77}, {"member": "β-Si₃N₄(0001) with 6.0 NH₂ and 6.0 NH per nm²", "note": "1s of C in C5H4F3O2 (which has no bond to the surface), bonded to 3 H and C; counted from free Htfac's C bonded to 3 H and C; its sort is unchecked against measurements", "r²SCAN": -2.62, "HSE06": -2.61, "PBEsol": -2.6}, {"member": "α-cristobalite SiO₂(101) with 2.4 OSiMe₃ and 2.4 OH per nm²", "note": "1s of C in C5H5F3O2, bonded to 3 H and C; counted from free Htfac's C bonded to 3 H and C; its sort is unchecked against measurements", "r²SCAN": -1.55, "HSE06": -1.57, "PBEsol": -1.58}], "agreement": {"margin": 0.1, "all methods": {"on_each_member's_sign": {"agree": 3, "disagree": 0}, "on_each_pair's_order": {"agree": 3, "disagree": 0}}, "HSE06 against r²SCAN": {"on_each_member's_sign": {"agree": 3, "disagree": 0}, "on_each_pair's_order": {"agree": 3, "disagree": 0}, "mean_difference": -0.01, "mean_absolute_difference_as_percent_of_the_mean_size": 0.8, "mean_absolute_difference_in_changes_between_members_as_percent_of_their_mean_size": 2.8}, "PBEsol against r²SCAN": {"on_each_member's_sign": {"agree": 3, "disagree": 0}, "on_each_pair's_order": {"agree": 3, "disagree": 0}, "mean_difference": -0.01, "mean_absolute_difference_as_percent_of_the_mean_size": 1.2, "mean_absolute_difference_in_changes_between_members_as_percent_of_their_mean_size": 4.7}}}, {"quantity": "shift from the substrate's own line, of a surface atom that the species has changed, in eV", "methods_and_checks": ["Plane-wave PAW DFT in VASP 6.6.1, as the difference of total energies with and without a core hole, corrected on a surface for the hole's periodic images. Each functional takes the same structure, which r²SCAN+rVV10 in our DFT code relaxed, mostly from a learned potential's proposal. Each element's binding energies are tied to one measured line, so the functionals' agreement on their size shows little, and it's their changes between members that test them. The runs have a frozen core, and on our test molecules r²SCAN's 2p shifts of Al, Si, P and S were on average 6 to 7% larger than all-electron PySCF's, by up to 0.6 eV, and some metals' were off by as large a share or more. A small shift whose initial- and final-state parts nearly cancel can be off by a larger one. A member with unlike atoms of an element gives the sort that its note names. Unless the quantity names an element, that atom can be of another element from one member to the next, as the one that binds comes first. Outside metals each face has its own zero, its vacuum level, so a change of binding energy between faces includes that of their potentials, and spectra wouldn't show it as it stands. Members can differ in their site and coverage, and their own records have the known errors."], "members": [{"member": "Si(100)-(2×1), with one H on each dimer atom", "note": "2p3/2 of surface Si bonded to 3 Si, and to O of the species; its sort is unchecked against measurements", "r²SCAN": 0.98, "HSE06": 1.0, "PBEsol": 0.88}, {"member": "β-Si₃N₄(0001) with 6.0 NH₂ and 6.0 NH per nm²", "note": "1s of surface N bonded to 3 H and Si; its sort is unchecked against measurements", "r²SCAN": 3.59, "HSE06": 3.63, "PBEsol": 3.34}, {"member": "α-cristobalite SiO₂(101) with 2.4 OSiMe₃ and 2.4 OH per nm²", "note": "2p3/2 of surface Si bonded to O and 2 C, and to O of the species; its sort is unchecked against measurements", "r²SCAN": -1.37, "HSE06": -1.37, "PBEsol": -1.24}], "agreement": {"margin": 0.1, "all methods": {"on_each_member's_sign": {"agree": 3, "disagree": 0}, "on_each_pair's_order": {"agree": 3, "disagree": 0}}, "HSE06 against r²SCAN": {"on_each_member's_sign": {"agree": 3, "disagree": 0}, "on_each_pair's_order": {"agree": 3, "disagree": 0}, "mean_difference": 0.02, "mean_absolute_difference_as_percent_of_the_mean_size": 1.0, "mean_absolute_difference_in_changes_between_members_as_percent_of_their_mean_size": 0.8}, "PBEsol against r²SCAN": {"on_each_member's_sign": {"agree": 3, "disagree": 0}, "on_each_pair's_order": {"agree": 3, "disagree": 0}, "mean_difference": -0.0733, "mean_absolute_difference_as_percent_of_the_mean_size": 8.1, "mean_absolute_difference_in_changes_between_members_as_percent_of_their_mean_size": 7.7}}}]}